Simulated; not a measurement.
{"formula": "Sc3Zr2Zn", "space_group": "P4/mmm", "property": "plasma frequency and Fermi velocity", "method": {"name": "r²SCAN", "program": "The DFT code and BoltzTraP2 26.3.1", "known_error": "In our tests on 28 metals, its plasma frequencies missed the measured ones by 13% in the median and were mostly too high, most of all in the magnets Fe and FeSn, at 1.7 and 2.6 times the measured."}, "notes": ["BoltzTraP2 interpolated the bands from 3553 irreducible k-points. The sums over the Fermi surface are at 300 K, without spin–orbit coupling. The plasma frequency is Drude's, unscreened. All electrons are taken to have one mean free path λ, which isn't calculated. Correlations that make electrons heavier are left out.", "These are the figures of the magnetic order that is given, and can change much with that order."], "caution": "The crystal's structure or ground state is in some doubt; see the notes after the results.", "values": {"plasma_frequency_eV": 2.07, "rms_fermi_velocity_1e5_m_per_s": 2.16, "resistivity_times_mean_free_path_1e-16_ohm_m2": 27.7, "lowest_plasma_frequency_eV": 1.42, "highest_plasma_frequency_eV": 2.33, "resistivity_times_mean_free_path_along_best_axis_1e-16_ohm_m2": 22.2, "resistivity_times_mean_free_path_along_worst_axis_1e-16_ohm_m2": 55.3}, "structure": {"cell": {"a": 3.227, "c": 12.688}, "sites": [["Sc", "1a", 0, 0, 0], ["Sc", "2g", 0, 0, 0.3583], ["Zr", "2h", 0.5, 0.5, 0.1816], ["Zn", "1d", 0.5, 0.5, 0.5]], "relaxed_in": "r²SCAN", "starting_structure": "a calculated one from the Alexandria database"}, "ground_state": {"method": "r²SCAN", "program": "dft", "energy_above_hull_meV_per_atom": 45, "magnetic_order": "antiferromagnetic"}, "notes_on_the_results": {"notes": ["The plasma frequency is 2.33 eV in the ab plane and 1.42 along c, with a root mean square of 2.07. On their own k-mesh, these sums have 0.77 states per eV and atom at the Fermi level.", "The resistivity times λ is 22.2 × 10⁻¹⁶ Ω m² in the ab plane and 55.3 along c, with a harmonic mean of 27.7.", "The remaining notes are on the crystal's structure and ground state.", "Only some starts reach its moments, and DFT often gives such a metal moments that the real one lacks, so this one's may not be real."]}, "run_times": {"this_property": ["r²SCAN single point with band energies, 16 runs (12 atoms, 324 k-points, spin-polarised): from 26 s (bands at 40 k-points) to 82 s (bands at 711 k-points) on 16 vCPUs (AMD EPYC), summing to 16 min.", "BoltzTraP2, band interpolation and Boltzmann transport, 5 runs (12 atoms, 28 bands): from 5 s (40 irreducible k-points) to 22 s (1,223 irreducible k-points) on 4 vCPUs (AMD EPYC), summing to 48 s.", "BoltzTraP2, band interpolation and Boltzmann transport (12 atoms, 28 bands, 3,553 irreducible k-points): 1.9 min on 32 vCPUs (AMD EPYC).", "Together these used 5.4 vCPU-hours."]}}